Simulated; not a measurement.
{"formula": "MgWO4", "space_group": "P2/c", "property": "point defect", "of": {"defect": "interstitial Mg"}, "method": {"name": "r²SCAN supercell at one k-point, searched from several starting structures in PBEsol, corrected for its size, and set against HSE06's band edges", "program": "VASP 6.6.1, with our DFT code for the band edges and the permittivity, and pydefect 0.10.1 for the correction", "known_error": "This sort of defect wasn't checked systematically, but donors' levels deeper than 0.1 eV were 0.4 eV from measured ones on average, and anion vacancies' 0.6 eV; formation energies were 0.5 eV off for Schottky and Frenkel pairs, nearly all in halides, and a like calculation of neutral oxygen vacancies was 0.8 eV off."}, "notes": ["Charges from +2 to 0 were calculated, in a supercell of 96 atoms whose images lie 11.0 Å apart. There, at one mean-value k-point, away from Γ, VASP relaxed seven defect structures with PBEsol, and then, with r²SCAN, the best at each charge that the defect held. A relaxation stops, often at its first step in the second functional, once it is predicted to gain under 4 meV more in the first or 8 meV in the second, and that gain is counted. One that runs out of steps may have up to 50 meV left. The size correction (after Kumagai and Oba) uses a static permittivity of 10.9 to 18.2 by axis.", "The remaining notes are on the crystal's structure and ground state.", "In a wide-gap oxide of Ti, V, Nb, Ta, Mo or W, the gap in r²SCAN is typically 0 to 15% below the measured edge of absorption, by our tests."], "caution": "Some of these results are doubtful; see the notes after them.", "structure": {"cell": {"a": 4.685, "b": 5.687, "c": 4.923, "beta": 90.5}, "sites": [["Mg", "2e", 0, 0.1713, 0.25], ["W", "2f", 0.5, 0.6827, 0.25], ["O", "4g", 0.243, 0.1229, 0.5995], ["O", "4g", 0.284, 0.3926, 0.0633]], "relaxed_in": "r²SCAN", "starting_structure": "a measured one from the Crystallography Open Database"}, "values": {"host_band_gap_eV": 4.85, "stable_charges": [2, 1, 0], "further_charges_may_be_stable": true, "transition_levels": [{"charges": "+2/+1", "above_valence_band_eV": 3.91, "below_conduction_band_eV": 0.94}, {"charges": "+1/0", "above_valence_band_eV": 4.05, "below_conduction_band_eV": 0.79}], "formation_energy_with_fermi_level_at_valence_band_top_eV": {"+2": -5.44, "+1": -1.53, "0": 2.52}, "formation_energy_with_fermi_level_in_mid_gap_eV": -0.6, "growth_for_these_energies": {"favours_the_defect": "most", "chemical_potentials_from_elements_at_0_K_eV": {"Mg": -2.62}, "in_equilibrium_with": ["elemental W", "solid MgO from the Materials Project"]}, "opposite_growth": {"chemical_potentials_from_elements_at_0_K_eV": {"Mg": -5.58}, "in_equilibrium_with": ["O₂ gas at 1000 K and 1 bar", "solid WO₃ from the Materials Project"], "adds_to_formation_energy_eV": 2.96}, "unpaired_electrons": {"+2": 0, "+1": 1, "0": 2}, "capture_of_a_carrier": {"charge_before": 1, "captures": "hole", "zero_phonon_line_eV": 3.91, "relaxation_energy_eV": 0.48, "mean_phonon_energy_meV": 80, "huang_rhys_factor": 6.0, "classical_barrier_to_nonradiative_capture_eV": 6.07, "emission_peak_if_radiative_eV": 3.43, "emission_width_at_300_K_eV": 0.48}}, "ground_state": {"method": "r²SCAN", "program": "our DFT code", "energy_above_hull_meV_per_atom": 0, "magnetic_order": "none"}, "notes_on_the_results": {"notes": ["Aligned by the mean electrostatic potential, HSE06's valence-band top lies 0.75 eV below r²SCAN's, and its conduction-band bottom 0.42 eV above r²SCAN's, whose gap is 3.67 eV with the supercell's settings. These values leave out spin–orbit coupling, which narrows the ground state's gap by 0.02 eV. Unless it is said below, a deep level stays put while those edges move, so its depth changes by that edge's shift.", "At a charge of +2, it has 6 O at 1.98 to 2.03 Å. At a charge of +1, with one unpaired electron and 61% of the atoms' spin on two W, it has 6 O at 1.98 to 2.02 Å. At a charge of 0, with two unpaired electrons and 67% of the atoms' spin on two W, it has 6 O at 1.99 to 2.01 Å.", "From its element at 0 K, whatever else that would form, it costs 2.62 eV less.", "At a charge of +1 the defect can capture a hole from the valence-band top, which frees 3.91 eV. The atoms then move, by 1.3 amu^½ Å in mass-weighted distance, and give 0.48 eV to phonons, so the emission peaks at 3.43 eV. Of that relaxation, 0.27 eV is the correction for the cell's size, mostly for the ions' polarisation beyond it. The motion and its forces are only those within the cell. By the forces that set off that motion, the phonons' mean energy is 80 meV, and so the Huang–Rhys factor is 6.0. That makes the band 0.46 eV wide at half its height in the cold, and 0.48 eV at 300 K. The two states' parabolas cross 6.1 eV up, which is the classical barrier to capture without light. Any error in HSE06's gap passes into these energies. Stiff modes rule the phonons' mean energy, so the Huang–Rhys factor is a lower bound. The hole is taken from its band's edge, though by this method it first traps itself in this crystal, by 0.71 eV, which would lower the zero-phonon line by as much. In our tests in GaN, this method's emission peaks were 0.15 to 0.9 eV too low.", "No run was made at a negative charge, since the search stops where PBEsol shows no level of the defect's own for more electrons, so such a state isn't ruled out.", "O₂ is taken as no richer than at 1000 K and 1 bar, and all else is at 0 K. With the Fermi level less than 2.72 eV above the valence-band top its energy is below zero, so it would form until it had pushed the Fermi level back.", "The charge +1 is stable by only 0.07 eV, which is within this method's error, so it may not be stable at all. Each charge's spin was chosen in PBEsol, at a k-point that splits degenerate levels, so a higher one may be the true one. Only its likeliest places were calculated, so a lower one may have been missed. Only the nearest neighbours are listed, so longer bonds may be left out. In such a compound of W, HSE06's gap may be too wide as well as too narrow, and the levels' depths err with it. The edges' error also passes into the formation energies of charged states, and of those with a shallow or localised carrier.", "The remaining notes are on the crystal's structure and ground state.", "Only estimates put some other structures of this formula higher, so one may still be lower. They rest partly on a stored DFT result in our DFT code's r²SCAN, and partly on a structure that a learned potential relaxed, and DFT didn't."]}, "run_times": {"this_property": ["Our DFT code, r²SCAN single point (12 atoms, 72 k-points): 5 s on 4 vCPUs (AMD EPYC).", "Our DFT code, HSE06 single point with band energies (12 atoms, 48 k-points, bands at 4 k-points): 36 s on 16 vCPUs (AMD EPYC).", "Our DFT code, r²SCAN single point with band energies (12 atoms, 160 k-points, bands at 4 k-points): 8 s on 4 vCPUs (AMD EPYC).", "Our DFT code, r²SCAN DFPT Γ-point phonons, permittivity and Born charges with their ground state (12 atoms, 72 k-points, further k-points of its own for the field's response): 18 s on 16 vCPUs (AMD EPYC).", "pydefect, finite-size charge corrections, 8 runs: 2 to 3 s each on 4 vCPUs (AMD EPYC), summing to 18 s.", "Its runs, timed or not, include those on the perfect crystal, and any on an element, but not those behind its hull of competing phases."]}}